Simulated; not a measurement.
{"material": "amorphous SiO₂/largely crystalline HfO₂ with an oxide layer of 75% La and 25% Lu", "family": "dipole layers between amorphous silica and largely crystalline hafnia", "design": {"dopant": "Lu", "codopant": "La", "share": 75}, "added_cations_1e14_per_cm2": {"La": 5.44, "Lu": 1.81}, "method": "Learned potentials made this structure. NEP89 quenched the two films, and PET-MAD relaxed them, and then, with every mass set to 25 u, melted the middle of the stack at 5000 K, held it at 3200 K for 4.5 ps, cooled it to 1400 K in 9 ps and then to 100 K, and relaxed it. r²SCAN at 500 eV (PAW, Γ point, dipole correction) then relaxed it for up to 12 steps, towards 0.12 eV/Å. Atoms tagged 0 stayed where the potentials put them, and those tagged 2 moved as one body. The undoped stacks' and crystalline oxides' values were calculated beforehand in the DFT code, with the same PAW files. A threshold shift is the vacuum step of a blank, which is the same stack with a layer of HfO₂, less this stack's.", "check_against_measurements": "This method missed its check: for six elements, differences between mean shifts were 0.32 V off, where 0.25 was allowed and predicting no change gives 0.44. That supports a large change's direction, and not its size. The other quantities are unchecked. No measured shift was compared for Lu.", "limits": "There is no silicon channel, gate metal or fixed charge, and the layer was put at the interface by hand. The potentials have no explicit long-range electrostatics. PET-MAD's energies favour large dipoles more than r²SCAN's do, so it probably exaggerates differences between layers. The slab's free faces can set its gap. The melt's height is fixed by an assumed volume for each oxide, which the added thickness mostly repeats.", "note": "This is one small glass. Its step scatters from glass to glass by 0.6 to 1.2 V, depending on the layer, so only the mean of many is a prediction. A state's shares are as the DFT code divides it among the atoms, and another division would give other shares.", "zero_of_the_shifts": "The blank only adds HfO₂ to HfO₂, which should shift nothing, yet its vacuum step lies 0.26 ± 0.05 V from that of the stack with no layer, for an unknown cause. So the zero of these shifts is unsure by about that much, and those from the blank were mostly more negative than the measured ones.", "threshold_shift_of_all_cells_V": {"mean": -0.518, "standard_error": 0.065, "cells": 128, "mean_from_the_stack_with_no_layer": -0.254}, "r2SCAN": {"vacuum_step_hafnia_less_silica_eV": -0.831, "slab_gap_eV": 3.865, "highest_filled_state_shares": {"O": 0.87, "Si": 0.0, "Hf": 0.01, "La": 0.06, "Lu": 0.05}, "lowest_empty_state_shares": {"O": 0.23, "Si": 0.01, "Hf": 0.16, "La": 0.6, "Lu": 0.0}, "threshold_shift_V": -0.314, "largest_force_left_eV_per_angstrom": 0.543, "dopants": {"La": {"effective_coordination_number": 5.21, "oxygen_bond_angstrom": 2.415, "share_of_its_oxygens_on_Si": 0.38, "share_of_its_oxygens_on_Hf": 0.69}, "Lu": {"effective_coordination_number": 6.08, "oxygen_bond_angstrom": 2.236, "share_of_its_oxygens_on_Si": 0.17, "share_of_its_oxygens_on_Hf": 0.75}}, "Si_O_Si_bridges": 43, "oxygens_on_one_Si": 10, "O_O_bonds": 0}, "structure_from_the_learned_potentials": {"cell_angstrom": [10.5, 10.5, 29.0], "elements": "O O O O O O O O O Si O O Si Si O Si Si Si O O O O O O O Si O O O O O Si O O O O O O O O O O Si Si Si O Si O O O Si O O O Si Si O O Si Si Si O Si O Si Si O O Si O Si Si O Hf O O Hf Hf Hf O O Hf Hf O O O O Hf O O O O Hf Hf Hf Hf Hf O O O O Hf Hf O O O Hf O Hf O O O Hf Hf O O Hf O O Hf O Hf O O O Hf Hf O O O O O O Hf O O O O O O O O O O La La O O La O O O Lu La O O La O O O La O Lu O", "tags": "01101110110101000101001000100111001000011100110111111101000100000100111121112212122111121122111111222112222212221121222222121221111122122212111111111111111111111111", "positions_angstrom": [[2.528, 2.356, 7.763], [2.407, 7.996, 10.922], [1.022, 2.471, 12.792], [9.384, 2.866, 5.49], [4.864, 5.161, 13.564], [9.116, 3.219, 11.528], [9.699, 9.545, 13.682], [5.701, 1.542, 8.148], [4.851, 1.74, 10.705], [2.362, 8.649, 9.489], [9.777, 0.232, 5.76], [0.787, 4.703, 11.426], [1.121, 2.605, 8.537], [0.897, 2.996, 14.362], [4.651, 5.591, 5.22], [5.046, 5.304, 8.374], [5.757, 1.38, 6.535], [10.148, 10.077, 9.633], [10.267, 6.33, 7.575], [9.713, 1.102, 10.017], [6.161, 8.542, 7.878], [0.676, 4.146, 8.38], [8.341, 0.763, 12.164], [8.3, 8.687, 6.208], [2.06, 7.514, 8.361], [2.782, 2.344, 6.144], [5.561, 10.32, 12.444], [6.246, 7.569, 5.435], [6.214, 5.723, 7.342], [9.599, 9.249, 10.934], [1.252, 9.868, 9.443], [9.655, 4.737, 11.345], [2.756, 3.814, 5.456], [6.211, 10.37, 6.061], [7.298, 2.184, 10.066], [10.495, 1.789, 7.695], [9.468, 9.701, 8.214], [2.093, 6.323, 6.051], [4.251, 1.66, 5.922], [3.869, 9.152, 9.063], [1.505, 2.472, 10.136], [6.061, 8.632, 10.439], [6.706, 8.83, 6.381], [8.045, 3.649, 6.076], [6.027, 8.818, 12.027], [5.834, 2.361, 13.158], [3.29, 5.213, 6.039], [7.559, 8.733, 12.576], [0.683, 1.755, 15.333], [4.832, 6.636, 9.297], [4.943, 1.295, 12.281], [5.466, 3.978, 9.256], [3.565, 1.373, 13.152], [9.138, 5.578, 12.625], [1.117, 7.121, 7.09], [8.591, 1.816, 10.938], [1.428, 1.684, 5.495], [7.371, 4.934, 5.248], [9.78, 4.975, 8.342], [1.683, 3.311, 11.528], [6.162, 5.963, 5.737], [6.855, 2.518, 6.1], [9.676, 9.382, 6.643], [8.59, 4.231, 7.516], [10.389, 1.69, 6.064], [5.21, 8.24, 9.13], [3.717, 4.89, 7.569], [0.492, 8.458, 6.398], [8.861, 9.685, 12.333], [9.253, 5.277, 9.863], [5.782, 2.39, 9.528], [9.102, 5.244, 14.246], [3.546, 9.084, 23.78], [3.603, 4.486, 18.294], [2.233, 3.872, 14.725], [5.374, 8.315, 17.855], [1.797, 2.684, 23.35], [1.798, 7.932, 23.347], [4.076, 3.384, 13.863], [7.049, 6.643, 23.716], [3.546, 0.608, 20.022], [3.546, 5.268, 22.249], [5.298, 7.932, 23.348], [1.599, 0.295, 18.117], [8.855, 0.257, 18.111], [7.227, 2.732, 19.838], [6.958, 5.524, 20.113], [0.051, 0.019, 22.249], [10.475, 8.054, 19.746], [3.169, 9.49, 16.021], [0.045, 3.834, 23.773], [5.296, 9.399, 21.96], [1.636, 1.528, 19.625], [5.445, 1.481, 19.654], [5.36, 7.03, 19.514], [5.716, 5.617, 15.336], [6.963, 4.223, 18.503], [9.758, 6.423, 15.121], [0.048, 6.645, 23.716], [3.549, 1.394, 23.722], [1.798, 4.148, 21.958], [7.071, 9.516, 18.144], [0.027, 9.432, 18.184], [8.8, 9.403, 21.956], [1.8, 1.421, 21.768], [8.801, 6.674, 21.762], [8.797, 2.682, 23.343], [0.048, 9.086, 23.774], [8.809, 1.46, 19.686], [7.045, 3.832, 23.769], [5.294, 1.42, 21.762], [7.049, 1.393, 23.713], [8.807, 6.859, 19.573], [1.733, 6.895, 19.617], [5.297, 6.671, 21.764], [7.638, 4.664, 14.678], [5.296, 2.682, 23.343], [8.797, 4.151, 21.955], [8.803, 1.423, 21.76], [0.047, 5.268, 22.248], [1.8, 6.67, 21.764], [7.048, 0.016, 22.247], [5.073, 3.156, 18.647], [3.548, 3.835, 23.775], [0.019, 0.232, 20.154], [7.047, 5.268, 22.248], [3.548, 0.017, 22.253], [0.103, 5.545, 20.028], [5.431, 0.37, 18.032], [7.091, 8.052, 19.731], [1.931, 5.633, 17.873], [3.571, 5.403, 20.016], [1.8, 9.396, 21.956], [8.799, 7.935, 23.344], [7.055, 0.188, 20.073], [3.547, 6.643, 23.72], [0.048, 1.393, 23.719], [5.295, 4.149, 21.953], [5.447, 5.558, 17.83], [7.048, 9.084, 23.773], [2.295, 3.032, 18.476], [8.627, 5.43, 18.157], [8.755, 8.179, 17.78], [10.034, 3.9, 14.547], [3.124, 6.57, 12.433], [7.349, 2.382, 15.206], [1.755, 8.2, 18.052], [3.59, 7.973, 19.794], [10.482, 4.127, 17.703], [7.193, 9.857, 16.07], [5.065, 7.871, 12.858], [2.033, 7.975, 13.835], [3.504, 9.577, 18.192], [1.802, 7.18, 15.904], [10.353, 2.685, 19.386], [0.191, 9.117, 16.157], [5.188, 8.875, 15.192], [6.87, 7.208, 15.272], [5.262, 3.527, 15.606], [8.015, 3.065, 17.194], [1.491, 10.235, 14.412], [3.121, 3.877, 11.982], [8.744, 8.384, 15.463], [4.096, 6.712, 15.618]]}, "structure_after_r2SCAN": {"cell_angstrom": [10.5, 10.5, 29.0], "elements": "O O O O O O O O O Si O O Si Si O Si Si Si O O O O O O O Si O O O O O Si O O O O O O O O O O Si Si Si O Si O O O Si O O O Si Si O O Si Si Si O Si O Si Si O O Si O Si Si O Hf O O Hf Hf Hf O O Hf Hf O O O O Hf O O O O Hf Hf Hf Hf Hf O O O O Hf Hf O O O Hf O Hf O O O Hf Hf O O Hf O O Hf O Hf O O O Hf Hf O O O O O O Hf O O O O O O O O O O La La O O La O O O Lu La O O La O O O La O Lu O", "tags": "01101110110101000101001000100111001000011100110111111101000100000100111121112212122111121122111111222112222212221121222222121221111122122212111111111111111111111111", "positions_angstrom": [[2.528, 2.356, 7.763], [2.402, 7.969, 10.89], [1.034, 2.43, 12.733], [9.384, 2.866, 5.49], [5.005, 4.968, 13.414], [9.157, 3.136, 11.495], [9.775, 9.672, 13.482], [5.701, 1.542, 8.148], [5.101, 1.749, 10.79], [2.383, 8.645, 9.477], [9.777, 0.232, 5.76], [0.726, 4.7, 11.454], [1.121, 2.605, 8.537], [0.912, 3.041, 14.261], [4.651, 5.591, 5.22], [5.046, 5.304, 8.374], [5.757, 1.38, 6.535], [10.207, 10.066, 9.592], [10.267, 6.33, 7.575], [9.814, 1.087, 9.996], [6.161, 8.542, 7.878], [0.676, 4.146, 8.38], [8.191, 0.681, 11.916], [8.3, 8.687, 6.208], [2.06, 7.514, 8.361], [2.782, 2.344, 6.144], [5.507, 10.172, 12.45], [6.246, 7.569, 5.435], [6.214, 5.723, 7.342], [9.627, 9.188, 10.828], [1.304, 9.881, 9.391], [9.59, 4.685, 11.337], [2.756, 3.814, 5.456], [6.211, 10.37, 6.061], [7.438, 2.272, 9.846], [10.495, 1.789, 7.695], [9.468, 9.701, 8.214], [2.093, 6.323, 6.051], [4.251, 1.66, 5.922], [3.89, 9.152, 9.071], [1.514, 2.474, 10.117], [6.18, 8.702, 10.34], [6.706, 8.83, 6.381], [8.045, 3.649, 6.076], [6.125, 8.749, 11.926], [5.811, 2.143, 13.426], [3.29, 5.213, 6.039], [7.637, 8.691, 12.529], [0.91, 1.852, 15.312], [4.844, 6.641, 9.308], [5.01, 1.209, 12.335], [5.462, 3.983, 9.258], [3.531, 1.351, 12.991], [8.914, 5.442, 12.592], [1.117, 7.121, 7.09], [8.618, 1.796, 10.812], [1.428, 1.684, 5.495], [7.371, 4.934, 5.248], [9.78, 4.975, 8.342], [1.656, 3.325, 11.492], [6.162, 5.963, 5.737], [6.855, 2.518, 6.1], [9.676, 9.382, 6.643], [8.59, 4.231, 7.516], [10.389, 1.69, 6.064], [5.228, 8.246, 9.126], [3.717, 4.89, 7.569], [0.492, 8.458, 6.398], [8.878, 9.701, 12.179], [9.226, 5.253, 9.854], [5.866, 2.41, 9.508], [8.986, 5.101, 14.216], [3.695, 9.038, 23.304], [3.787, 4.388, 17.518], [2.156, 4.085, 14.513], [5.451, 8.412, 17.491], [1.946, 2.637, 22.874], [1.947, 7.886, 22.872], [4.022, 3.358, 13.811], [7.198, 6.597, 23.241], [3.731, 0.575, 19.524], [3.695, 5.222, 21.774], [5.446, 7.885, 22.873], [1.699, 0.26, 17.703], [8.962, 0.188, 17.642], [7.315, 2.728, 19.622], [7.128, 5.518, 19.71], [0.2, -0.028, 21.773], [10.624, 7.986, 19.301], [3.34, 9.791, 15.7], [0.194, 3.788, 23.298], [5.445, 9.352, 21.485], [1.776, 1.521, 19.176], [5.602, 1.521, 19.227], [5.412, 6.979, 19.098], [5.809, 5.583, 15.186], [7.143, 4.204, 18.234], [9.744, 6.342, 14.918], [0.197, 6.598, 23.24], [3.698, 1.348, 23.247], [1.947, 4.101, 21.482], [7.217, 9.439, 17.823], [0.153, 9.402, 17.818], [8.949, 9.356, 21.481], [1.948, 1.375, 21.292], [8.95, 6.627, 21.286], [8.946, 2.635, 22.867], [0.197, 9.039, 23.298], [8.91, 1.516, 19.155], [7.194, 3.786, 23.294], [5.443, 1.373, 21.286], [7.198, 1.346, 23.238], [8.956, 6.823, 19.132], [1.936, 6.772, 19.147], [5.446, 6.624, 21.289], [7.606, 4.506, 14.832], [5.445, 2.636, 22.868], [8.946, 4.104, 21.479], [8.952, 1.376, 21.285], [0.196, 5.221, 21.772], [1.949, 6.623, 21.289], [7.197, -0.03, 21.772], [5.24, 3.242, 18.358], [3.696, 3.789, 23.3], [0.122, 0.199, 19.673], [7.195, 5.221, 21.772], [3.696, -0.029, 21.778], [0.257, 5.493, 19.579], [5.815, 0.616, 17.44], [7.198, 7.992, 19.326], [2.038, 5.537, 17.408], [3.769, 5.422, 19.393], [1.949, 9.35, 21.48], [8.948, 7.888, 22.869], [7.183, 0.152, 19.597], [3.696, 6.596, 23.244], [0.197, 1.347, 23.244], [5.444, 4.102, 21.478], [5.723, 5.575, 17.411], [7.197, 9.037, 23.298], [2.502, 2.98, 18.01], [8.779, 5.372, 17.743], [8.83, 8.146, 17.386], [10.014, 3.84, 14.469], [3.243, 6.464, 12.276], [7.037, 1.736, 15.58], [1.922, 8.143, 17.626], [3.705, 7.988, 19.428], [10.644, 4.038, 17.321], [7.278, 9.872, 15.618], [5.206, 7.662, 12.6], [2.331, 8.058, 13.661], [3.566, 9.57, 17.826], [1.701, 7.059, 15.525], [10.552, 2.659, 19.059], [0.289, 9.043, 15.799], [5.121, 8.761, 14.878], [6.902, 7.18, 14.994], [4.734, 3.635, 15.738], [8.294, 2.767, 17.27], [1.616, 10.327, 14.192], [3.104, 3.882, 11.9], [8.805, 8.337, 15.095], [4.091, 6.621, 15.403]]}, "run_times": ["melt and quench of 2 cells with the learned potential PET-MAD, 64 runs (164 atoms): 2,238 to 6,788 s each on 4 vCPUs (AMD EPYC, Intel Xeon).", "r²SCAN relaxation, 128 runs (164 atoms): 142 to 1,430 s each on 16 vCPUs (AMD EPYC, Intel Xeon).", "HSE06 single point, 4 runs (164 atoms): 454 to 847 s each on 16 vCPUs (AMD EPYC, Intel Xeon)."]}